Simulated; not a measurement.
{"series": "Core levels after adsorption of EtCOOH on the metals, nitrides and oxides that meet in selective deposition", "what_changes": "the surface", "about": "These values are gathered from the members' own records, and the series may have further members that aren't given here. A pair of members is compared in the methods that have both. The methods disagree on it if two put it in opposite orders, each by more than any stated margin, and it's otherwise too close to tell if one is within that margin. Signs are counted likewise. A percentage is null where the mean size is within the margin. Agreement between methods doesn't show that they're right.", "quantities": [{"quantity": "O 1s binding energy from the Fermi level, in eV", "methods_and_checks": ["Plane-wave PAW DFT in VASP 6.6.1, as the difference of total energies with and without a core hole, corrected on a surface for the hole's periodic images. Each functional takes the same structure, which r²SCAN+rVV10 in our DFT code relaxed, mostly from a learned potential's proposal. Each element's binding energies are tied to one measured line, so the functionals' agreement on their size shows little, and it's their changes between members that test them. The runs have a frozen core, and on our test molecules r²SCAN's 2p shifts of Al, Si, P and S were on average 6 to 7% larger than all-electron PySCF's, by up to 0.6 eV, and some metals' were off by as large a share or more. A small shift whose initial- and final-state parts nearly cancel can be off by a larger one. A member with unlike atoms of an element gives the sort that its note names. Unless the quantity names an element, that atom can be of another element from one member to the next, as the one that binds comes first. Outside metals each face has its own zero, its vacuum level, so a change of binding energy between faces includes that of their potentials, and spectra wouldn't show it as it stands. Members can differ in their site and coverage, and their own records have the known errors."], "members": [{"member": "bare Cu(111)", "note": "1s of O in EtCOOH, bonded to C, and to Cu of the surface; its sort is unchecked against measurements", "r²SCAN": 532.23, "RPBE": 532.1, "PBEsol": 532.19}, {"member": "bare Co(0001)", "note": "1s of O in EtCOOH, bonded to C, and to 2 Co of the surface; its sort is unchecked against measurements", "r²SCAN": 532.63, "RPBE": 532.57, "PBEsol": 532.74}, {"member": "bare Ru(0001)", "note": "1s of O in EtCOOH, bonded to C, and to Ru of the surface; its sort is unchecked against measurements", "r²SCAN": 532.29, "RPBE": 532.17, "PBEsol": 532.27}, {"member": "Ru(0001), with a quarter layer of O in hcp hollows (2×2)", "note": "1s of O in EtCOOH, bonded to C, and to Ru of the surface; its sort is unchecked against measurements", "r²SCAN": 532.14, "RPBE": 532.03, "PBEsol": 532.15}, {"member": "bare Mo(110)", "note": "1s of O in EtCOOH, bonded to C, and to 3 Mo of the surface; its sort is unchecked against measurements", "r²SCAN": 531.76, "RPBE": 531.78, "PBEsol": 531.99}, {"member": "Mo(110), with half a layer of O in threefold hollows (2×1)", "note": "1s of O in EtCOOH, bonded to C, and to 2 Mo of the surface; its sort is unchecked against measurements", "r²SCAN": 532.91, "RPBE": 532.78, "PBEsol": 532.94}, {"member": "bare W(110)", "note": "1s of O in EtCOOH, bonded to C, and to 2 W of the surface; its sort is unchecked against measurements", "r²SCAN": 531.55, "RPBE": 531.6, "PBEsol": 531.79}, {"member": "bare TiN(100)", "note": "1s of O in EtCOOH, bonded to C, and to Ti of the surface; its sort is unchecked against measurements", "r²SCAN": 532.75, "RPBE": 532.54, "PBEsol": 532.68}], "agreement": {"margin": 0.1, "all methods": {"on_each_member's_sign": {"agree": 8, "disagree": 0}, "on_each_pair's_order": {"agree": 25, "disagree": 0, "too_close_to_tell": 3}}, "RPBE against r²SCAN": {"on_each_member's_sign": {"agree": 8, "disagree": 0}, "on_each_pair's_order": {"agree": 25, "disagree": 0, "too_close_to_tell": 3}, "mean_difference": -0.0862, "mean_absolute_difference_as_percent_of_the_mean_size": 0.0, "mean_absolute_difference_in_changes_between_members_as_percent_of_their_mean_size": 17.4}, "PBEsol against r²SCAN": {"on_each_member's_sign": {"agree": 8, "disagree": 0}, "on_each_pair's_order": {"agree": 25, "disagree": 0, "too_close_to_tell": 3}, "mean_difference": 0.0613, "mean_absolute_difference_as_percent_of_the_mean_size": 0.0, "mean_absolute_difference_in_changes_between_members_as_percent_of_their_mean_size": 24.6}}}, {"quantity": "shift from free EtCOOH's O bonded to C, in eV", "methods_and_checks": ["Plane-wave PAW DFT in VASP 6.6.1, as the difference of total energies with and without a core hole, corrected on a surface for the hole's periodic images. Each functional takes the same structure, which r²SCAN+rVV10 in our DFT code relaxed, mostly from a learned potential's proposal. Each element's binding energies are tied to one measured line, so the functionals' agreement on their size shows little, and it's their changes between members that test them. The runs have a frozen core, and on our test molecules r²SCAN's 2p shifts of Al, Si, P and S were on average 6 to 7% larger than all-electron PySCF's, by up to 0.6 eV, and some metals' were off by as large a share or more. A small shift whose initial- and final-state parts nearly cancel can be off by a larger one. A member with unlike atoms of an element gives the sort that its note names. Unless the quantity names an element, that atom can be of another element from one member to the next, as the one that binds comes first. Outside metals each face has its own zero, its vacuum level, so a change of binding energy between faces includes that of their potentials, and spectra wouldn't show it as it stands. Members can differ in their site and coverage, and their own records have the known errors."], "members": [{"member": "bare Cu(111)", "note": "1s of O in EtCOOH, bonded to C, and to Cu of the surface; counted from free EtCOOH's O bonded to C; its sort is unchecked against measurements", "r²SCAN": -0.98, "RPBE": -1.24}, {"member": "bare Co(0001)", "note": "1s of O in EtCOOH, bonded to C, and to 2 Co of the surface; counted from free EtCOOH's O bonded to C; its sort is unchecked against measurements", "r²SCAN": -0.41, "RPBE": -0.6, "PBEsol": -0.28}, {"member": "bare Ru(0001)", "note": "1s of O in EtCOOH, bonded to C, and to Ru of the surface; counted from free EtCOOH's O bonded to C; its sort is unchecked against measurements", "r²SCAN": -0.72, "RPBE": -0.92, "PBEsol": -0.68}, {"member": "Ru(0001), with a quarter layer of O in hcp hollows (2×2)", "note": "1s of O in EtCOOH, bonded to C, and to Ru of the surface; counted from free EtCOOH's O bonded to C; its sort is unchecked against measurements", "r²SCAN": -0.71, "RPBE": -0.9, "PBEsol": -0.67}, {"member": "bare Mo(110)", "note": "1s of O in EtCOOH, bonded to C, and to 3 Mo of the surface; counted from free EtCOOH's O bonded to C; its sort is unchecked against measurements", "RPBE": -1.72, "PBEsol": -1.4}, {"member": "Mo(110), with half a layer of O in threefold hollows (2×1)", "note": "1s of O in EtCOOH, bonded to C, and to 2 Mo of the surface; counted from free EtCOOH's O bonded to C; its sort is unchecked against measurements", "r²SCAN": -0.06, "RPBE": -0.27, "PBEsol": -0.03}, {"member": "bare W(110)", "note": "1s of O in EtCOOH, bonded to C, and to 2 W of the surface; counted from free EtCOOH's O bonded to C; its sort is unchecked against measurements", "RPBE": -1.67, "PBEsol": -1.42}, {"member": "bare TiN(100)", "note": "1s of O in EtCOOH, bonded to C, and to Ti of the surface; counted from free EtCOOH's O bonded to C; its sort is unchecked against measurements", "r²SCAN": -2.6, "RPBE": -2.78, "PBEsol": -2.54}, {"member": "β-Si₃N₄(0001) with 6.0 NH₂ and 6.0 NH per nm²", "note": "1s of O in EtCOOH (which has no bond to the surface), bonded to C; counted from free EtCOOH's O bonded to C; its sort is unchecked against measurements", "r²SCAN": -2.38, "HSE06": -2.39, "PBEsol": -2.41}, {"member": "hydroxylated α-Al₂O₃(0001), with 15.3 bridging OH per nm²", "note": "1s of O in EtCOOH (which has no bond to the surface), bonded to C; counted from free EtCOOH's O bonded to C", "r²SCAN": -1.5, "HSE06": -1.53, "PBEsol": -1.51}, {"member": "hydroxylated monoclinic HfO₂(-111), with 2.3 terminal OH and 2.3 bridging OH per nm²", "note": "1s of O in EtCOOH, bonded to C, and to Hf of the surface; counted from free EtCOOH's O bonded to C; its sort is unchecked against measurements", "r²SCAN": -0.6, "HSE06": -0.63, "PBEsol": -0.66}, {"member": "amorphous SiO₂ with 4.1 OH per nm²", "note": "1s of O in EtCOOH (which has no bond to the surface), bonded to C; counted from free EtCOOH's O bonded to C; its sort is unchecked against measurements", "r²SCAN": -0.35, "HSE06": -0.38, "PBEsol": -0.42}, {"member": "α-cristobalite SiO₂(101) with 4.9 single silanols per nm²", "note": "1s of O in EtCOOH (which has no bond to the surface), bonded to C; counted from free EtCOOH's O bonded to C; its sort is unchecked against measurements", "r²SCAN": -0.06, "HSE06": -0.09, "PBEsol": -0.1}, {"member": "α-cristobalite SiO₂(101) with 2.4 OSiMe₃ and 2.4 OH per nm²", "note": "1s of O in EtCOOH (which has no bond to the surface), bonded to C; counted from free EtCOOH's O bonded to C; its sort is unchecked against measurements", "r²SCAN": -1.04, "HSE06": -1.07, "PBEsol": -1.1}]}, {"quantity": "C 1s binding energy from the Fermi level, in eV", "methods_and_checks": ["Plane-wave PAW DFT in VASP 6.6.1, as the difference of total energies with and without a core hole, corrected on a surface for the hole's periodic images. Each functional takes the same structure, which r²SCAN+rVV10 in our DFT code relaxed, mostly from a learned potential's proposal. Each element's binding energies are tied to one measured line, so the functionals' agreement on their size shows little, and it's their changes between members that test them. The runs have a frozen core, and on our test molecules r²SCAN's 2p shifts of Al, Si, P and S were on average 6 to 7% larger than all-electron PySCF's, by up to 0.6 eV, and some metals' were off by as large a share or more. A small shift whose initial- and final-state parts nearly cancel can be off by a larger one. A member with unlike atoms of an element gives the sort that its note names. Unless the quantity names an element, that atom can be of another element from one member to the next, as the one that binds comes first. Outside metals each face has its own zero, its vacuum level, so a change of binding energy between faces includes that of their potentials, and spectra wouldn't show it as it stands. Members can differ in their site and coverage, and their own records have the known errors."], "members": [{"member": "bare Cu(111)", "note": "1s of C in EtCOOH, bonded to 2 O and C; its sort is unchecked against measurements", "r²SCAN": 287.79, "RPBE": 287.54, "PBEsol": 287.67}, {"member": "bare Co(0001)", "note": "1s of C in EtCOOH, bonded to 2 O and C; its sort is unchecked against measurements", "r²SCAN": 287.4, "RPBE": 287.26, "PBEsol": 287.45}, {"member": "bare Ru(0001)", "note": "1s of C in EtCOOH, bonded to 2 O and C; its sort is unchecked against measurements", "r²SCAN": 287.54, "RPBE": 287.31, "PBEsol": 287.43}, {"member": "Ru(0001), with a quarter layer of O in hcp hollows (2×2)", "note": "1s of C in EtCOOH, bonded to 2 O and C; its sort is unchecked against measurements", "r²SCAN": 287.59, "RPBE": 287.36, "PBEsol": 287.48}, {"member": "bare Mo(110)", "note": "1s of C in EtCOOH, bonded to 2 O and C, and to Mo of the surface; its sort is unchecked against measurements", "r²SCAN": 286.52, "RPBE": 286.49, "PBEsol": 286.64}, {"member": "Mo(110), with half a layer of O in threefold hollows (2×1)", "note": "1s of C in EtCOOH, bonded to 2 O and C; its sort is unchecked against measurements", "r²SCAN": 287.55, "RPBE": 287.32, "PBEsol": 287.48}, {"member": "bare W(110)", "note": "1s of C in EtCOOH, bonded to 2 O and C, and to W of the surface; its sort is unchecked against measurements", "r²SCAN": 286.43, "RPBE": 286.43, "PBEsol": 286.58}, {"member": "bare TiN(100)", "note": "1s of C in EtCOOH, bonded to 2 O and C; its sort is unchecked against measurements", "r²SCAN": 287.68, "RPBE": 287.46, "PBEsol": 287.63}], "agreement": {"margin": 0.1, "all methods": {"on_each_member's_sign": {"agree": 8, "disagree": 0}, "on_each_pair's_order": {"agree": 19, "disagree": 0, "too_close_to_tell": 9}}, "RPBE against r²SCAN": {"on_each_member's_sign": {"agree": 8, "disagree": 0}, "on_each_pair's_order": {"agree": 19, "disagree": 0, "too_close_to_tell": 9}, "mean_difference": -0.166, "mean_absolute_difference_as_percent_of_the_mean_size": 0.1, "mean_absolute_difference_in_changes_between_members_as_percent_of_their_mean_size": 19.1}, "PBEsol against r²SCAN": {"on_each_member's_sign": {"agree": 8, "disagree": 0}, "on_each_pair's_order": {"agree": 19, "disagree": 0, "too_close_to_tell": 9}, "mean_difference": -0.0175, "mean_absolute_difference_as_percent_of_the_mean_size": 0.0, "mean_absolute_difference_in_changes_between_members_as_percent_of_their_mean_size": 22.3}}}, {"quantity": "shift from free EtCOOH's C bonded to 2 O and C, in eV", "methods_and_checks": ["Plane-wave PAW DFT in VASP 6.6.1, as the difference of total energies with and without a core hole, corrected on a surface for the hole's periodic images. Each functional takes the same structure, which r²SCAN+rVV10 in our DFT code relaxed, mostly from a learned potential's proposal. Each element's binding energies are tied to one measured line, so the functionals' agreement on their size shows little, and it's their changes between members that test them. The runs have a frozen core, and on our test molecules r²SCAN's 2p shifts of Al, Si, P and S were on average 6 to 7% larger than all-electron PySCF's, by up to 0.6 eV, and some metals' were off by as large a share or more. A small shift whose initial- and final-state parts nearly cancel can be off by a larger one. A member with unlike atoms of an element gives the sort that its note names. Unless the quantity names an element, that atom can be of another element from one member to the next, as the one that binds comes first. Outside metals each face has its own zero, its vacuum level, so a change of binding energy between faces includes that of their potentials, and spectra wouldn't show it as it stands. Members can differ in their site and coverage, and their own records have the known errors."], "members": [{"member": "bare Cu(111)", "note": "1s of C in EtCOOH, bonded to 2 O and C; counted from free EtCOOH's C bonded to 2 O and C; its sort is unchecked against measurements", "r²SCAN": -2.33, "RPBE": -2.52}, {"member": "bare Co(0001)", "note": "1s of C in EtCOOH, bonded to 2 O and C; counted from free EtCOOH's C bonded to 2 O and C; its sort is unchecked against measurements", "r²SCAN": -2.55, "RPBE": -2.63, "PBEsol": -2.32}, {"member": "bare Ru(0001)", "note": "1s of C in EtCOOH, bonded to 2 O and C; counted from free EtCOOH's C bonded to 2 O and C; its sort is unchecked against measurements", "r²SCAN": -2.38, "RPBE": -2.5, "PBEsol": -2.26}, {"member": "Ru(0001), with a quarter layer of O in hcp hollows (2×2)", "note": "1s of C in EtCOOH, bonded to 2 O and C; counted from free EtCOOH's C bonded to 2 O and C; its sort is unchecked against measurements", "r²SCAN": -2.16, "RPBE": -2.29, "PBEsol": -2.08}, {"member": "bare Mo(110)", "note": "1s of C in EtCOOH, bonded to 2 O and C, and to Mo of the surface; counted from free EtCOOH's C bonded to 2 O and C; its sort is unchecked against measurements", "r²SCAN": -3.81, "RPBE": -3.74, "PBEsol": -3.49}, {"member": "Mo(110), with half a layer of O in threefold hollows (2×1)", "note": "1s of C in EtCOOH, bonded to 2 O and C; counted from free EtCOOH's C bonded to 2 O and C; its sort is unchecked against measurements", "r²SCAN": -2.32, "RPBE": -2.45, "PBEsol": -2.23}, {"member": "bare W(110)", "note": "1s of C in EtCOOH, bonded to 2 O and C, and to W of the surface; counted from free EtCOOH's C bonded to 2 O and C; its sort is unchecked against measurements", "r²SCAN": -3.62, "RPBE": -3.56, "PBEsol": -3.37}, {"member": "bare TiN(100)", "note": "1s of C in EtCOOH, bonded to 2 O and C; counted from free EtCOOH's C bonded to 2 O and C; its sort is unchecked against measurements", "r²SCAN": -4.57, "RPBE": -4.58, "PBEsol": -4.34}, {"member": "β-Si₃N₄(0001) with 6.0 NH₂ and 6.0 NH per nm²", "note": "1s of C in EtCOOH (which has no bond to the surface), bonded to 2 O and C; counted from free EtCOOH's C bonded to 2 O and C; its own record has a doubt; its sort is unchecked against measurements. Its energy was slow to settle, probably as electrons drifted into a level that the hole pulls down, so every functional's value may include some or all of that transfer. Its values, but for PBEsol's, are from a second start, which stops sooner, with less transfer of electrons, and where a transfer is real the first may be the better.", "HSE06": -2.27, "PBEsol": -2.34}, {"member": "hydroxylated α-Al₂O₃(0001), with 15.3 bridging OH per nm²", "note": "1s of C in EtCOOH (which has no bond to the surface), bonded to 2 O and C; counted from free EtCOOH's C bonded to 2 O and C; its own record has a doubt. Its energy was slow to settle, probably as electrons drifted into a level that the hole pulls down, so every functional's value may include some or all of that transfer. Its values, but for PBEsol's, are from a second start, which stops sooner, with less transfer of electrons, and where a transfer is real the first may be the better.", "HSE06": -1.48, "PBEsol": -1.56}, {"member": "hydroxylated monoclinic HfO₂(-111), with 2.3 terminal OH and 2.3 bridging OH per nm²", "note": "1s of C in EtCOOH, bonded to 2 O and C; counted from free EtCOOH's C bonded to 2 O and C; its own record has a doubt; its sort is unchecked against measurements. Its energy was slow to settle, probably as electrons drifted into a level that the hole pulls down, so every functional's value may include some or all of that transfer.", "HSE06": -0.68, "PBEsol": -0.89}, {"member": "amorphous SiO₂ with 4.1 OH per nm²", "note": "1s of C in EtCOOH (which has no bond to the surface), bonded to 2 O and C; counted from free EtCOOH's C bonded to 2 O and C; its sort is unchecked against measurements", "r²SCAN": -0.39, "HSE06": -0.38, "PBEsol": -0.48}, {"member": "α-cristobalite SiO₂(101) with 4.9 single silanols per nm²", "note": "1s of C in EtCOOH (which has no bond to the surface), bonded to 2 O and C; counted from free EtCOOH's C bonded to 2 O and C; its sort is unchecked against measurements", "r²SCAN": -0.09, "HSE06": -0.07, "PBEsol": -0.15}, {"member": "α-cristobalite SiO₂(101) with 2.4 OSiMe₃ and 2.4 OH per nm²", "note": "1s of C in EtCOOH (which has no bond to the surface), bonded to 2 O and C; counted from free EtCOOH's C bonded to 2 O and C; its own record has a doubt; its sort is unchecked against measurements. Its energy was slow to settle, probably as electrons drifted into a level that the hole pulls down, so every functional's value may include some or all of that transfer.", "HSE06": -0.99, "PBEsol": -1.07}]}, {"quantity": "shift from free EtCOOH's O bonded to H and C, in eV", "methods_and_checks": ["Plane-wave PAW DFT in VASP 6.6.1, as the difference of total energies with and without a core hole, corrected on a surface for the hole's periodic images. Each functional takes the same structure, which r²SCAN+rVV10 in our DFT code relaxed, mostly from a learned potential's proposal. Each element's binding energies are tied to one measured line, so the functionals' agreement on their size shows little, and it's their changes between members that test them. The runs have a frozen core, and on our test molecules r²SCAN's 2p shifts of Al, Si, P and S were on average 6 to 7% larger than all-electron PySCF's, by up to 0.6 eV, and some metals' were off by as large a share or more. A small shift whose initial- and final-state parts nearly cancel can be off by a larger one. A member with unlike atoms of an element gives the sort that its note names. Unless the quantity names an element, that atom can be of another element from one member to the next, as the one that binds comes first. Outside metals each face has its own zero, its vacuum level, so a change of binding energy between faces includes that of their potentials, and spectra wouldn't show it as it stands. Members can differ in their site and coverage, and their own records have the known errors."], "members": [{"member": "bare Cu(111)", "note": "1s of O in EtCOOH, bonded to H and C; counted from free EtCOOH's O bonded to H and C; its sort is unchecked against measurements", "r²SCAN": -1.61, "RPBE": -1.8, "PBEsol": -1.64}, {"member": "bare Co(0001)", "note": "1s of O in EtCOOH, bonded to H and C; counted from free EtCOOH's O bonded to H and C; its sort is unchecked against measurements", "r²SCAN": -1.41, "RPBE": -1.58, "PBEsol": -1.37}, {"member": "bare Ru(0001)", "note": "1s of O in EtCOOH, bonded to H and C; counted from free EtCOOH's O bonded to H and C; its sort is unchecked against measurements", "r²SCAN": -1.75, "RPBE": -1.9, "PBEsol": -1.73}, {"member": "Ru(0001), with a quarter layer of O in hcp hollows (2×2)", "note": "1s of O in EtCOOH, bonded to H and C; counted from free EtCOOH's O bonded to H and C; its sort is unchecked against measurements", "r²SCAN": -1.51, "RPBE": -1.64, "PBEsol": -1.5}, {"member": "bare Mo(110)", "note": "1s of O in EtCOOH, bonded to H and C, and to Mo of the surface; counted from free EtCOOH's O bonded to H and C; its sort is unchecked against measurements", "r²SCAN": -1.9, "RPBE": -2.0, "PBEsol": -1.75}, {"member": "Mo(110), with half a layer of O in threefold hollows (2×1)", "note": "1s of O in EtCOOH, bonded to H and C; counted from free EtCOOH's O bonded to H and C; its sort is unchecked against measurements", "r²SCAN": -1.5, "RPBE": -1.67, "PBEsol": -1.51}, {"member": "bare W(110)", "note": "1s of O in EtCOOH, bonded to H and C, and to W of the surface; counted from free EtCOOH's O bonded to H and C; its sort is unchecked against measurements", "r²SCAN": -1.79, "RPBE": -1.9, "PBEsol": -1.71}, {"member": "bare TiN(100)", "note": "1s of O in EtCOOH, bonded to H and C; counted from free EtCOOH's O bonded to H and C; its own record has a doubt; its sort is unchecked against measurements. With a hole in every cell the work function is under 2 eV, so the species probably draws too many electrons.", "r²SCAN": -3.49, "RPBE": -3.61, "PBEsol": -3.44}, {"member": "β-Si₃N₄(0001) with 6.0 NH₂ and 6.0 NH per nm²", "note": "1s of O in EtCOOH (which has no bond to the surface), bonded to H and C; counted from free EtCOOH's O bonded to H and C; its sort is unchecked against measurements", "r²SCAN": -3.31, "HSE06": -3.34, "PBEsol": -3.32}, {"member": "hydroxylated α-Al₂O₃(0001), with 15.3 bridging OH per nm²", "note": "1s of O in EtCOOH (which has no bond to the surface), bonded to H and C; counted from free EtCOOH's O bonded to H and C", "r²SCAN": -2.49, "HSE06": -2.52, "PBEsol": -2.52}, {"member": "hydroxylated monoclinic HfO₂(-111), with 2.3 terminal OH and 2.3 bridging OH per nm²", "note": "1s of O in EtCOOH, bonded to H and C; counted from free EtCOOH's O bonded to H and C; its sort is unchecked against measurements", "r²SCAN": -1.82, "HSE06": -1.83, "PBEsol": -1.86}, {"member": "amorphous SiO₂ with 4.1 OH per nm²", "note": "1s of O in EtCOOH (which has no bond to the surface), bonded to H and C; counted from free EtCOOH's O bonded to H and C; its sort is unchecked against measurements", "r²SCAN": -0.81, "HSE06": -0.82, "PBEsol": -0.88}, {"member": "α-cristobalite SiO₂(101) with 4.9 single silanols per nm²", "note": "1s of O in EtCOOH (which has no bond to the surface), bonded to H and C; counted from free EtCOOH's O bonded to H and C; its sort is unchecked against measurements", "r²SCAN": -0.67, "HSE06": -0.67, "PBEsol": -0.72}, {"member": "α-cristobalite SiO₂(101) with 2.4 OSiMe₃ and 2.4 OH per nm²", "note": "1s of O in EtCOOH (which has no bond to the surface), bonded to H and C; counted from free EtCOOH's O bonded to H and C; its sort is unchecked against measurements", "PBEsol": -1.64}]}, {"quantity": "shift from free EtCOOH's C bonded to 2 H and 2 C, in eV", "methods_and_checks": ["Plane-wave PAW DFT in VASP 6.6.1, as the difference of total energies with and without a core hole, corrected on a surface for the hole's periodic images. Each functional takes the same structure, which r²SCAN+rVV10 in our DFT code relaxed, mostly from a learned potential's proposal. Each element's binding energies are tied to one measured line, so the functionals' agreement on their size shows little, and it's their changes between members that test them. The runs have a frozen core, and on our test molecules r²SCAN's 2p shifts of Al, Si, P and S were on average 6 to 7% larger than all-electron PySCF's, by up to 0.6 eV, and some metals' were off by as large a share or more. A small shift whose initial- and final-state parts nearly cancel can be off by a larger one. A member with unlike atoms of an element gives the sort that its note names. Unless the quantity names an element, that atom can be of another element from one member to the next, as the one that binds comes first. Outside metals each face has its own zero, its vacuum level, so a change of binding energy between faces includes that of their potentials, and spectra wouldn't show it as it stands. Members can differ in their site and coverage, and their own records have the known errors."], "members": [{"member": "bare Cu(111)", "note": "1s of C in EtCOOH, bonded to 2 H and 2 C; counted from free EtCOOH's C bonded to 2 H and 2 C; its own record has a doubt; its sort is unchecked against measurements. With a hole in every cell the work function is under 2 eV, so the species probably draws too many electrons.", "r²SCAN": -0.34, "RPBE": -0.53, "PBEsol": -0.4}, {"member": "bare Co(0001)", "note": "1s of C in EtCOOH, bonded to 2 H and 2 C; counted from free EtCOOH's C bonded to 2 H and 2 C; its own record has a doubt; its sort is unchecked against measurements. With a hole in every cell the work function is under 2 eV, so the species probably draws too many electrons.", "r²SCAN": -0.31, "RPBE": -0.49, "PBEsol": -0.35}, {"member": "bare Ru(0001)", "note": "1s of C in EtCOOH, bonded to 2 H and 2 C; counted from free EtCOOH's C bonded to 2 H and 2 C; its own record has a doubt; its sort is unchecked against measurements. With a hole in every cell the work function is under 2 eV, so the species probably draws too many electrons.", "r²SCAN": -0.49, "RPBE": -0.59, "PBEsol": -0.51}, {"member": "Ru(0001), with a quarter layer of O in hcp hollows (2×2)", "note": "1s of C in EtCOOH, bonded to 2 H and 2 C; counted from free EtCOOH's C bonded to 2 H and 2 C; its own record has a doubt; its sort is unchecked against measurements. With a hole in every cell the work function is under 2 eV, so the species probably draws too many electrons.", "r²SCAN": -0.6, "RPBE": -0.64, "PBEsol": -0.59}, {"member": "bare Mo(110)", "note": "1s of C in EtCOOH, bonded to 2 H and 2 C; counted from free EtCOOH's C bonded to 2 H and 2 C; its sort is unchecked against measurements", "r²SCAN": -1.55, "RPBE": -1.63, "PBEsol": -1.47}, {"member": "Mo(110), with half a layer of O in threefold hollows (2×1)", "note": "1s of C in EtCOOH, bonded to 2 H and 2 C; counted from free EtCOOH's C bonded to 2 H and 2 C; its sort is unchecked against measurements", "r²SCAN": -0.51, "RPBE": -0.63, "PBEsol": -0.55}, {"member": "bare W(110)", "note": "1s of C in EtCOOH, bonded to 2 H and 2 C; counted from free EtCOOH's C bonded to 2 H and 2 C; its sort is unchecked against measurements", "r²SCAN": -1.54, "RPBE": -1.63, "PBEsol": -1.51}, {"member": "bare TiN(100)", "note": "1s of C in EtCOOH, bonded to 2 H and 2 C; counted from free EtCOOH's C bonded to 2 H and 2 C; its own record has a doubt; its sort is unchecked against measurements. With a hole in every cell the work function is under 2 eV, so the species probably draws too many electrons.", "RPBE": -1.9, "PBEsol": -1.67}, {"member": "β-Si₃N₄(0001) with 6.0 NH₂ and 6.0 NH per nm²", "note": "1s of C in EtCOOH (which has no bond to the surface), bonded to 2 H and 2 C; counted from free EtCOOH's C bonded to 2 H and 2 C; its sort is unchecked against measurements", "r²SCAN": -1.86, "HSE06": -1.85, "PBEsol": -1.9}, {"member": "hydroxylated α-Al₂O₃(0001), with 15.3 bridging OH per nm²", "note": "1s of C in EtCOOH (which has no bond to the surface), bonded to 2 H and 2 C; counted from free EtCOOH's C bonded to 2 H and 2 C", "r²SCAN": -1.11, "HSE06": -1.1, "PBEsol": -1.14}, {"member": "hydroxylated monoclinic HfO₂(-111), with 2.3 terminal OH and 2.3 bridging OH per nm²", "note": "1s of C in EtCOOH, bonded to 2 H and 2 C; counted from free EtCOOH's C bonded to 2 H and 2 C; its sort is unchecked against measurements", "r²SCAN": -0.64, "HSE06": -0.61, "PBEsol": -0.69}, {"member": "amorphous SiO₂ with 4.1 OH per nm²", "note": "1s of C in EtCOOH (which has no bond to the surface), bonded to 2 H and 2 C; counted from free EtCOOH's C bonded to 2 H and 2 C; its sort is unchecked against measurements", "r²SCAN": -0.86, "HSE06": -0.86, "PBEsol": -0.92}, {"member": "α-cristobalite SiO₂(101) with 4.9 single silanols per nm²", "note": "1s of C in EtCOOH (which has no bond to the surface), bonded to 2 H and 2 C; counted from free EtCOOH's C bonded to 2 H and 2 C; its sort is unchecked against measurements", "r²SCAN": -0.31, "HSE06": -0.3, "PBEsol": -0.36}, {"member": "α-cristobalite SiO₂(101) with 2.4 OSiMe₃ and 2.4 OH per nm²", "note": "1s of C in EtCOOH (which has no bond to the surface), bonded to 2 H and 2 C; counted from free EtCOOH's C bonded to 2 H and 2 C; its sort is unchecked against measurements", "r²SCAN": -0.99, "HSE06": -0.98, "PBEsol": -1.05}]}, {"quantity": "shift from free EtCOOH's C bonded to 3 H and C, in eV", "methods_and_checks": ["Plane-wave PAW DFT in VASP 6.6.1, as the difference of total energies with and without a core hole, corrected on a surface for the hole's periodic images. Each functional takes the same structure, which r²SCAN+rVV10 in our DFT code relaxed, mostly from a learned potential's proposal. Each element's binding energies are tied to one measured line, so the functionals' agreement on their size shows little, and it's their changes between members that test them. The runs have a frozen core, and on our test molecules r²SCAN's 2p shifts of Al, Si, P and S were on average 6 to 7% larger than all-electron PySCF's, by up to 0.6 eV, and some metals' were off by as large a share or more. A small shift whose initial- and final-state parts nearly cancel can be off by a larger one. A member with unlike atoms of an element gives the sort that its note names. Unless the quantity names an element, that atom can be of another element from one member to the next, as the one that binds comes first. Outside metals each face has its own zero, its vacuum level, so a change of binding energy between faces includes that of their potentials, and spectra wouldn't show it as it stands. Members can differ in their site and coverage, and their own records have the known errors."], "members": [{"member": "bare Cu(111)", "note": "1s of C in EtCOOH, bonded to 3 H and C; counted from free EtCOOH's C bonded to 3 H and C; its own record has a doubt; its sort is unchecked against measurements. With a hole in every cell the work function is under 2 eV, so the species probably draws too many electrons.", "r²SCAN": -0.12, "RPBE": -0.37, "PBEsol": -0.2}, {"member": "bare Co(0001)", "note": "1s of C in EtCOOH, bonded to 3 H and C; counted from free EtCOOH's C bonded to 3 H and C; its own record has a doubt; its sort is unchecked against measurements. With a hole in every cell the work function is under 2 eV, so the species probably draws too many electrons.", "r²SCAN": -0.53, "RPBE": -0.7, "PBEsol": -0.59}, {"member": "bare Ru(0001)", "note": "1s of C in EtCOOH, bonded to 3 H and C; counted from free EtCOOH's C bonded to 3 H and C; its own record has a doubt; its sort is unchecked against measurements. With a hole in every cell the work function is under 2 eV, so the species probably draws too many electrons.", "r²SCAN": -0.4, "RPBE": -0.48, "PBEsol": -0.42}, {"member": "Ru(0001), with a quarter layer of O in hcp hollows (2×2)", "note": "1s of C in EtCOOH, bonded to 3 H and C; counted from free EtCOOH's C bonded to 3 H and C; its own record has a doubt; its sort is unchecked against measurements. With a hole in every cell the work function is under 2 eV, so the species probably draws too many electrons.", "r²SCAN": -0.67, "RPBE": -0.66, "PBEsol": -0.65}, {"member": "bare Mo(110)", "note": "1s of C in EtCOOH, bonded to 3 H and C; counted from free EtCOOH's C bonded to 3 H and C; its sort is unchecked against measurements", "r²SCAN": -1.55, "RPBE": -1.67, "PBEsol": -1.54}, {"member": "Mo(110), with half a layer of O in threefold hollows (2×1)", "note": "1s of C in EtCOOH, bonded to 3 H and C; counted from free EtCOOH's C bonded to 3 H and C; its sort is unchecked against measurements", "r²SCAN": -0.55, "RPBE": -0.67, "PBEsol": -0.6}, {"member": "bare W(110)", "note": "1s of C in EtCOOH, bonded to 3 H and C; counted from free EtCOOH's C bonded to 3 H and C; its sort is unchecked against measurements", "r²SCAN": -1.44, "RPBE": -1.57, "PBEsol": -1.48}, {"member": "bare TiN(100)", "note": "1s of C in EtCOOH, bonded to 3 H and C; counted from free EtCOOH's C bonded to 3 H and C; its own record has a doubt; its sort is unchecked against measurements. With a hole in every cell the work function is under 2 eV, so the species probably draws too many electrons.", "r²SCAN": -1.4, "RPBE": -1.67, "PBEsol": -1.4}, {"member": "β-Si₃N₄(0001) with 6.0 NH₂ and 6.0 NH per nm²", "note": "1s of C in EtCOOH (which has no bond to the surface), bonded to 3 H and C; counted from free EtCOOH's C bonded to 3 H and C; its sort is unchecked against measurements", "r²SCAN": -1.72, "HSE06": -1.71, "PBEsol": -1.77}, {"member": "hydroxylated α-Al₂O₃(0001), with 15.3 bridging OH per nm²", "note": "1s of C in EtCOOH (which has no bond to the surface), bonded to 3 H and C; counted from free EtCOOH's C bonded to 3 H and C", "r²SCAN": -0.85, "HSE06": -0.85, "PBEsol": -0.89}, {"member": "hydroxylated monoclinic HfO₂(-111), with 2.3 terminal OH and 2.3 bridging OH per nm²", "note": "1s of C in EtCOOH, bonded to 3 H and C; counted from free EtCOOH's C bonded to 3 H and C; its sort is unchecked against measurements", "r²SCAN": -0.56, "HSE06": -0.54, "PBEsol": -0.64}, {"member": "amorphous SiO₂ with 4.1 OH per nm²", "note": "1s of C in EtCOOH (which has no bond to the surface), bonded to 3 H and C; counted from free EtCOOH's C bonded to 3 H and C; its sort is unchecked against measurements", "r²SCAN": -0.96, "HSE06": -0.97, "PBEsol": -1.03}, {"member": "α-cristobalite SiO₂(101) with 4.9 single silanols per nm²", "note": "1s of C in EtCOOH (which has no bond to the surface), bonded to 3 H and C; counted from free EtCOOH's C bonded to 3 H and C; its sort is unchecked against measurements", "r²SCAN": -0.31, "HSE06": -0.31, "PBEsol": -0.38}, {"member": "α-cristobalite SiO₂(101) with 2.4 OSiMe₃ and 2.4 OH per nm²", "note": "1s of C in EtCOOH (which has no bond to the surface), bonded to 3 H and C; counted from free EtCOOH's C bonded to 3 H and C; its sort is unchecked against measurements", "r²SCAN": -0.92, "HSE06": -0.92, "PBEsol": -0.99}], "agreement": {"margin": 0.1, "all methods": {"on_each_member's_sign": {"agree": 14, "disagree": 0}, "on_each_pair's_order": {"agree": 79, "disagree": 0, "too_close_to_tell": 12}}, "PBEsol against r²SCAN": {"on_each_member's_sign": {"agree": 14, "disagree": 0}, "on_each_pair's_order": {"agree": 80, "disagree": 0, "too_close_to_tell": 11}, "mean_difference": -0.0429, "mean_absolute_difference_as_percent_of_the_mean_size": 5.5, "mean_absolute_difference_in_changes_between_members_as_percent_of_their_mean_size": 6.5}, "RPBE against r²SCAN": {"on_each_member's_sign": {"agree": 8, "disagree": 0}, "on_each_pair's_order": {"agree": 22, "disagree": 0, "too_close_to_tell": 6}, "mean_difference": -0.141, "mean_absolute_difference_as_percent_of_the_mean_size": 17.3, "mean_absolute_difference_in_changes_between_members_as_percent_of_their_mean_size": 16.6}, "HSE06 against r²SCAN": {"on_each_member's_sign": {"agree": 6, "disagree": 0}, "on_each_pair's_order": {"agree": 13, "disagree": 0, "too_close_to_tell": 2}, "mean_difference": 0.00333, "mean_absolute_difference_in_changes_between_members_as_percent_of_their_mean_size": 2.2}}}, {"quantity": "shift from the substrate's own line, of a surface atom that the species has changed, in eV", "methods_and_checks": ["Plane-wave PAW DFT in VASP 6.6.1, as the difference of total energies with and without a core hole, corrected on a surface for the hole's periodic images. Each functional takes the same structure, which r²SCAN+rVV10 in our DFT code relaxed, mostly from a learned potential's proposal. Each element's binding energies are tied to one measured line, so the functionals' agreement on their size shows little, and it's their changes between members that test them. The runs have a frozen core, and on our test molecules r²SCAN's 2p shifts of Al, Si, P and S were on average 6 to 7% larger than all-electron PySCF's, by up to 0.6 eV, and some metals' were off by as large a share or more. A small shift whose initial- and final-state parts nearly cancel can be off by a larger one. A member with unlike atoms of an element gives the sort that its note names. Unless the quantity names an element, that atom can be of another element from one member to the next, as the one that binds comes first. Outside metals each face has its own zero, its vacuum level, so a change of binding energy between faces includes that of their potentials, and spectra wouldn't show it as it stands. Members can differ in their site and coverage, and their own records have the known errors."], "members": [{"member": "bare Cu(111)", "note": "2p3/2 of surface Cu bonded to 9 Cu, and to O of the species; its sort is unchecked against measurements", "r²SCAN": -0.34, "RPBE": -0.34, "PBEsol": -0.33}, {"member": "bare Co(0001)", "note": "2p3/2 of surface Co bonded to 9 Co, and to O of the species; its own record has a doubt; its sort is unchecked against measurements", "r²SCAN": -0.17, "RPBE": -0.25, "PBEsol": -0.25}, {"member": "bare Ru(0001)", "note": "3d5/2 of surface Ru bonded to 9 Ru, and to O of the species; its sort is unchecked against measurements", "r²SCAN": -0.13, "RPBE": -0.13, "PBEsol": -0.09}, {"member": "Ru(0001), with a quarter layer of O in hcp hollows (2×2)", "note": "3d5/2 of surface Ru bonded to 9 Ru, and to O of the species; its sort is unchecked against measurements", "r²SCAN": -0.24, "RPBE": -0.22, "PBEsol": -0.19}, {"member": "bare Mo(110)", "note": "3d5/2 of surface Mo bonded to 10 Mo, and to O of the species; its sort is unchecked against measurements", "r²SCAN": -0.05, "RPBE": -0.07, "PBEsol": -0.05}, {"member": "Mo(110), with half a layer of O in threefold hollows (2×1)", "note": "3d5/2 of surface Mo bonded to O and 10 Mo, and to O of the species; its sort is unchecked against measurements", "r²SCAN": 0.3, "RPBE": 0.25, "PBEsol": 0.26}, {"member": "bare W(110)", "note": "4f7/2 of surface W bonded to 10 W, and to O of the species; its sort is unchecked against measurements", "r²SCAN": -0.01, "RPBE": 0.0, "PBEsol": 0.01}, {"member": "bare TiN(100)", "note": "2p3/2 of surface Ti bonded to 5 N, and to O of the species; its sort is unchecked against measurements", "r²SCAN": 0.19, "RPBE": 0.15, "PBEsol": 0.16}, {"member": "hydroxylated monoclinic HfO₂(-111), with 2.3 terminal OH and 2.3 bridging OH per nm²", "note": "4f7/2 of surface Hf bonded to 6 O, and to O of the species; its sort is unchecked against measurements", "r²SCAN": 0.2, "HSE06": 0.22, "PBEsol": 0.19}], "agreement": {"margin": 0.1, "all methods": {"on_each_member's_sign": {"agree": 6, "disagree": 0, "too_close_to_tell": 3}, "on_each_pair's_order": {"agree": 25, "disagree": 0, "too_close_to_tell": 11}}, "PBEsol against r²SCAN": {"on_each_member's_sign": {"agree": 6, "disagree": 0, "too_close_to_tell": 3}, "on_each_pair's_order": {"agree": 25, "disagree": 0, "too_close_to_tell": 11}, "mean_difference": -0.00444, "mean_absolute_difference_as_percent_of_the_mean_size": 17.2, "mean_absolute_difference_in_changes_between_members_as_percent_of_their_mean_size": 18.6}, "RPBE against r²SCAN": {"on_each_member's_sign": {"agree": 6, "disagree": 0, "too_close_to_tell": 2}, "on_each_pair's_order": {"agree": 20, "disagree": 0, "too_close_to_tell": 8}, "mean_difference": -0.02, "mean_absolute_difference_as_percent_of_the_mean_size": 15.4, "mean_absolute_difference_in_changes_between_members_as_percent_of_their_mean_size": 15.9}}}, {"quantity": "O 1s binding energy from the clean face's vacuum level, in eV", "methods_and_checks": ["Plane-wave PAW DFT in VASP 6.6.1, as the difference of total energies with and without a core hole, corrected on a surface for the hole's periodic images. Each functional takes the same structure, which r²SCAN+rVV10 in our DFT code relaxed, mostly from a learned potential's proposal. Each element's binding energies are tied to one measured line, so the functionals' agreement on their size shows little, and it's their changes between members that test them. The runs have a frozen core, and on our test molecules r²SCAN's 2p shifts of Al, Si, P and S were on average 6 to 7% larger than all-electron PySCF's, by up to 0.6 eV, and some metals' were off by as large a share or more. A small shift whose initial- and final-state parts nearly cancel can be off by a larger one. A member with unlike atoms of an element gives the sort that its note names. Unless the quantity names an element, that atom can be of another element from one member to the next, as the one that binds comes first. Outside metals each face has its own zero, its vacuum level, so a change of binding energy between faces includes that of their potentials, and spectra wouldn't show it as it stands. Members can differ in their site and coverage, and their own records have the known errors."], "members": [{"member": "β-Si₃N₄(0001) with 6.0 NH₂ and 6.0 NH per nm²", "note": "1s of O in EtCOOH (which has no bond to the surface), bonded to H and C; its sort is unchecked against measurements", "r²SCAN": 536.69, "HSE06": 536.68, "PBEsol": 536.68}, {"member": "hydroxylated α-Al₂O₃(0001), with 15.3 bridging OH per nm²", "note": "1s of O in EtCOOH (which has no bond to the surface), bonded to H and C", "r²SCAN": 537.51, "HSE06": 537.5, "PBEsol": 537.49}, {"member": "hydroxylated monoclinic HfO₂(-111), with 2.3 terminal OH and 2.3 bridging OH per nm²", "note": "1s of O in EtCOOH, bonded to C, and to Hf of the surface; its sort is unchecked against measurements", "r²SCAN": 537.46, "HSE06": 537.43, "PBEsol": 537.47}, {"member": "amorphous SiO₂ with 4.1 OH per nm²", "note": "1s of O in EtCOOH (which has no bond to the surface), bonded to H and C; its sort is unchecked against measurements", "r²SCAN": 539.2, "HSE06": 539.2, "PBEsol": 539.13}, {"member": "α-cristobalite SiO₂(101) with 4.9 single silanols per nm²", "note": "1s of O in EtCOOH (which has no bond to the surface), bonded to C; its sort is unchecked against measurements", "r²SCAN": 537.99, "HSE06": 537.97, "PBEsol": 538.03}, {"member": "α-cristobalite SiO₂(101) with 2.4 OSiMe₃ and 2.4 OH per nm²", "note": "1s of O in EtCOOH (which has no bond to the surface), bonded to C; its sort is unchecked against measurements", "r²SCAN": 537.02, "HSE06": 536.98, "PBEsol": 537.03}]}, {"quantity": "C 1s binding energy from the clean face's vacuum level, in eV", "methods_and_checks": ["Plane-wave PAW DFT in VASP 6.6.1, as the difference of total energies with and without a core hole, corrected on a surface for the hole's periodic images. Each functional takes the same structure, which r²SCAN+rVV10 in our DFT code relaxed, mostly from a learned potential's proposal. Each element's binding energies are tied to one measured line, so the functionals' agreement on their size shows little, and it's their changes between members that test them. The runs have a frozen core, and on our test molecules r²SCAN's 2p shifts of Al, Si, P and S were on average 6 to 7% larger than all-electron PySCF's, by up to 0.6 eV, and some metals' were off by as large a share or more. A small shift whose initial- and final-state parts nearly cancel can be off by a larger one. A member with unlike atoms of an element gives the sort that its note names. Unless the quantity names an element, that atom can be of another element from one member to the next, as the one that binds comes first. Outside metals each face has its own zero, its vacuum level, so a change of binding energy between faces includes that of their potentials, and spectra wouldn't show it as it stands. Members can differ in their site and coverage, and their own records have the known errors."], "members": [{"member": "β-Si₃N₄(0001) with 6.0 NH₂ and 6.0 NH per nm²", "note": "1s of C in EtCOOH (which has no bond to the surface), bonded to 2 O and C; its own record has a doubt; its sort is unchecked against measurements. Its energy was slow to settle, probably as electrons drifted into a level that the hole pulls down, so every functional's value may include some or all of that transfer. Its values, but for PBEsol's, are from a second start, which stops sooner, with less transfer of electrons, and where a transfer is real the first may be the better.", "HSE06": 292.92, "PBEsol": 292.54}, {"member": "hydroxylated α-Al₂O₃(0001), with 15.3 bridging OH per nm²", "note": "1s of C in EtCOOH (which has no bond to the surface), bonded to 2 O and C; its own record has a doubt. Its energy was slow to settle, probably as electrons drifted into a level that the hole pulls down, so every functional's value may include some or all of that transfer. Its values, but for PBEsol's, are from a second start, which stops sooner, with less transfer of electrons, and where a transfer is real the first may be the better.", "HSE06": 293.71, "PBEsol": 293.31}, {"member": "hydroxylated monoclinic HfO₂(-111), with 2.3 terminal OH and 2.3 bridging OH per nm²", "note": "1s of C in EtCOOH, bonded to 2 O and C; its own record has a doubt; its sort is unchecked against measurements. Its energy was slow to settle, probably as electrons drifted into a level that the hole pulls down, so every functional's value may include some or all of that transfer.", "HSE06": 294.51, "PBEsol": 293.99}, {"member": "amorphous SiO₂ with 4.1 OH per nm²", "note": "1s of C in EtCOOH (which has no bond to the surface), bonded to 2 O and C; its sort is unchecked against measurements", "r²SCAN": 294.57, "HSE06": 294.81, "PBEsol": 294.39}, {"member": "α-cristobalite SiO₂(101) with 4.9 single silanols per nm²", "note": "1s of C in EtCOOH (which has no bond to the surface), bonded to 2 O and C; its sort is unchecked against measurements", "r²SCAN": 294.88, "HSE06": 295.13, "PBEsol": 294.72}, {"member": "α-cristobalite SiO₂(101) with 2.4 OSiMe₃ and 2.4 OH per nm²", "note": "1s of C in EtCOOH (which has no bond to the surface), bonded to 2 O and C; its own record has a doubt; its sort is unchecked against measurements. Its energy was slow to settle, probably as electrons drifted into a level that the hole pulls down, so every functional's value may include some or all of that transfer.", "HSE06": 294.21, "PBEsol": 293.8}]}]}